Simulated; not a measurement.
{"formula": "MgAs2", "space_group": "I4_122", "property": "dielectric response", "method": {"name": "r²SCAN perturbation theory, at 0 K", "program": "dft", "known_error": "In our tests against measurements, in r²SCAN, electronic permittivities of main-group and closed-shell compounds were typically 4% too high (65 crystals), and static ones under 20 were 4% off (85, mostly measured at room temperature)."}, "notes": ["In our tests on crystals that have gaps under 1.5 eV and no Pb or Bi, the electronic permittivity was up to 40% off.", "The indices and the reflectance, at normal incidence, hold well below the gap and above the vibrations, and the polarisability is by Clausius and Mossotti's relation. A single permittivity is a mean over directions, and the single index and the reflectance follow from the mean electronic permittivity. The principal indices are listed lowest first, and the birefringence is their spread.", "Tensors have x along a and y in the plane of a and b, and a Born tensor is that of the atom at its site's listed position, with a row for each direction of the field.", "The listed frequencies are harmonic, at Γ and transverse, with each degenerate set given once. Stability away from Γ wasn't calculated.", "The static permittivity is for a cell that keeps its shape, so it leaves out any part from a piezoelectric strain.", "The remaining notes are on the crystal's structure and ground state.", "The gap in r²SCAN is typically 20 to 30% too narrow, by our tests."], "caution": "Some of these results are doubtful; see the notes after them.", "values": {"static_permittivity": 12.9, "electronic_permittivity": 9.33, "ionic_permittivity": 3.59, "refractive_index": 3.06, "principal_refractive_indices": [3.012, 3.012, 3.14], "birefringence": 0.128, "reflectance_below_the_gap": 0.257, "electronic_polarisability_Å3_per_formula_unit": 12.7, "static_permittivity_tensor": [[12.4, 0, 0], [0, 12.4, 0], [0, 0, 14.0]], "electronic_permittivity_tensor": [[9.07, 0, 0], [0, 9.07, 0], [0, 0, 9.86]], "born_charges_e": [{"site": "Mg", "mean": 2.03, "tensor": [[1.84, 1.2, 0], [1.2, 1.84, 0], [0, 0, 2.41]]}, {"site": "As", "mean": -1.02, "tensor": [[-0.84, 0, 0], [0, -1.01, -0.47], [0, -0.38, -1.21]]}], "infrared_active_frequencies_cm-1": [85, 105, 206, 228, 280, 287], "permittivity_that_each_adds": [0.65, 0.97, 0.0, 0.28, 0.97, 0.72], "other_optical_frequencies_cm-1": [133, 184, 214, 247, 247], "highest_polar_longitudinal_frequency_cm-1": 317}, "structure": {"cell": {"a": 7.945, "c": 4.602}, "sites": [["Mg", "4a", 0, 0, 0], ["As", "8f", 0.4432, 0.25, 0.125]], "relaxed_in": "r²SCAN", "starting_structure": "a calculated one from the Alexandria database"}, "ground_state": {"method": "r²SCAN", "program": "dft", "energy_above_hull_meV_per_atom": 46, "magnetic_order": "none"}, "notes_on_the_results": {"notes": ["The k-mesh may be coarse for the vibrations. It wasn't refined further, since a small error in their forces would change the static permittivity by under 4%.", "The least direct gap is only 1.18 eV in r²SCAN, whose gaps are usually too narrow, so the electronic permittivity and the figures that grow with it may be too large. In our tests r²SCAN's ε∞ was 7% above measurement in GaAs, but 29% in Cu₂O, whose band edge has d states.", "Of the 3.59 that the ions add to the mean permittivity, 0.97 comes from the vibration at 105 cm⁻¹ (kinetic energy 59% As and 41% Mg), 0.97 from that at 280 cm⁻¹ (62% Mg and 38% As) and 0.72 from that at 287 cm⁻¹ (74% Mg and 26% As). The lowest vibration that adds 0.1 or more is at 85 cm⁻¹ (88% As and 12% Mg), and adds 0.65. The polar vibrations' mean frequency, weighted by what each adds and taken over inverse squares, is 133 cm⁻¹.", "The lowest optical vibration's kinetic energy is 88% As and 12% Mg, and the highest one's 74% Mg and 26% As.", "The remaining notes are on the crystal's structure and ground state.", "Only estimates put some other structures of this formula higher, so one may still be lower. They rest on stored DFT results in the DFT code's r²SCAN+rVV10, shifted by a fit to the scale of the DFT code's r²SCAN. Only the shift depends on structures that a learned potential relaxed."]}, "run_times": {"this_property": ["r²SCAN DFPT Γ-point phonons, permittivity and Born charges with their ground state (6 atoms, 160 k-points, 640-point k-mesh for the density and further k-points of its own for the field's response): 35 s on 16 vCPUs (AMD EPYC)."]}}